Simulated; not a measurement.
{"formula": "Y3Ni7P4", "space_group": "C2/m", "property": "magnetic moments under pressure", "method": {"name": "r²SCAN, from cells of slightly less and more volume with the shape and atoms relaxed, at 0 K", "program": "dft", "known_error": "In our tests of r²SCAN on three strongly magnetic metals, the net moment's fall with pressure was within 12% of the measured one in two of them, but three times too small in YFe₂, and in 29 crystals whose d ln m/d ln V was 1 or more, another meta-GGA found no magnetic order in half, and typically differed by a factor of two in the rest."}, "caution": "The crystal's structure or ground state is in some doubt; see the notes after the results.", "values": {"log_moment_slope_with_log_volume": 3.04, "hydrostatic_bulk_modulus_GPa": 149}, "structure": {"cell": {"a": 14.489, "b": 3.78, "c": 8.885, "beta": 126.55}, "sites": [["Y", "2a", 0, 0, 0], ["Y", "4i", 0.3206, 0, 0.3237], ["Ni", "2c", 0, 0, 0.5], ["Ni", "4i", 0.1656, 0, 0.421], ["Ni", "4i", 0.3088, 0, 0.9784], ["Ni", "4i", 0.492, 0, 0.7172], ["P", "4i", 0.1089, 0, 0.8238], ["P", "4i", 0.339, 0, 0.7269]], "relaxed_in": "r²SCAN", "starting_structure": "a calculated one from the Alexandria database"}, "ground_state": {"method": "r²SCAN", "program": "dft", "energy_above_hull_meV_per_atom": 74, "magnetic_order": "antiferromagnetic", "kind_of_order_is_decided_in_this_method": false}, "notes_on_the_results": {"notes": ["With 2% less and more volume (steps of 0.02 in ln V), and the shape and atoms relaxed, in the same magnetic order, the pressure changes by +3.12 and −2.83 GPa, which is a bulk modulus of 149 GPa. Each 1% of volume changes a by 0.37%, b by 0.28% and c by 0.40%, and the angles too.", "The integral of the spin density's size, which is 0.13 μB per atom, changes by −6.41% when squeezed and by +5.77% when stretched, so d ln m/d ln V is 3.04.", "The remaining notes are on the crystal's structure and ground state.", "The magnetic order is undecided, since the lowest states are too close to rank with confidence. DFT often gives a metal weak moments that the real one lacks, so this one's may not be real."]}, "run_times": {"this_property": ["r²SCAN relaxation in a fixed cell, 7 runs (28 atoms, 216 k-points, spin-polarised): from 3.8 min (2 steps) to 9.4 min (4 steps) on 16 vCPUs (Intel Xeon), summing to 47 min."]}}